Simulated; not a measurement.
{"formula": "LaGaSnGe", "space_group": "Pmmm", "property": "electric field gradients and quadrupole couplings", "method": {"name": "r²SCAN", "program": "dft", "known_error": "In our tests on 74 crystals, 83 quadrupole couplings of various elements lay typically 10% from the measured ones, and within 25% four times in five, though small ones can be far off."}, "notes": ["The gradients are for atoms at rest. Vzz is the tensor's principal value of largest size. A coupling is the size of eQVzz/h, for the isotope's tabulated quadrupole moment Q (Stone, IAEA, INDC(NDS)-0833, 2021).", "Spin–orbit coupling is left out, which can move the gradients at and beside Sn. In our tests it moved some heavy elements' by next to nothing, and Bi's in Bi₂Se₃ by over half.", "The remaining notes are on the crystal's structure and ground state.", "r²SCAN puts grey tin, the reference for Sn, about 0.1 eV per atom too far below white tin, the metal (against the real difference in Mehl et al., arXiv:2010.07168). So a metal's formation energy can be about 0.1 eV too high for each Sn atom, as our fit to measured intermetallics also finds, with a wide scatter. That changes its energy above the hull only where elemental Sn is a competing phase."], "caution": "Some of these results are doubtful; see the notes after them.", "structure": {"cell": {"a": 4.382, "b": 4.638, "c": 4.684}, "sites": [["La", "1a", 0, 0, 0], ["Ga", "1d", 0.5, 0, 0.5], ["Sn", "1g", 0, 0.5, 0.5], ["Ge", "1f", 0.5, 0.5, 0]], "relaxed_in": "r²SCAN", "starting_structure": "a calculated one from the Alexandria database"}, "values": {"sites": {"La": {"Vzz_1e21_V_per_m2": -3.19, "asymmetry": 0.65, "isotope": "139La", "quadrupole_coupling_size_MHz": 15.9, "highest_NQR_line_MHz": 3.25}, "Ga": {"Vzz_1e21_V_per_m2": 5.65, "asymmetry": 0.45, "Vzz_axis": "along b", "isotope": "69Ga", "quadrupole_coupling_size_MHz": 23.4, "highest_NQR_line_MHz": 12.1}, "Sn": {"Vzz_1e21_V_per_m2": 16.0, "asymmetry": 0.66}, "Ge": {"Vzz_1e21_V_per_m2": 12.5, "asymmetry": 0.48, "isotope": "73Ge", "quadrupole_coupling_size_MHz": 59.3, "highest_NQR_line_MHz": 9.7}}}, "ground_state": {"method": "r²SCAN", "program": "dft", "energy_above_hull_meV_per_atom": 148, "magnetic_order": "none"}, "notes_on_the_results": {"notes": ["By Löwdin's projections, Ga's p orbital along the axis of Vzz holds 0.53 electrons, and the two across it 0.65 each on average. These counts move charge from anions to cations, so they compare only between sites with like neighbours, and to about 0.03 electron. In our tests an imbalance of under 0.2 electron followed the gradient poorly.", "At La, Sn and Ge, a coarser mesh of k-points may change the gradient by up to a quarter, or by 0.04 × 10²¹ V/m² where it is small."]}, "run_times": {"this_property": ["r²SCAN single point with electric field gradients, 2 runs (4 atoms): 12 s (4,056 k-points) and 31 s (10,404 k-points) on 16 vCPUs (AMD EPYC).", "r²SCAN single point (4 atoms, 2,200 k-points): 38 s on 4 vCPUs (AMD EPYC).", "Together these used 14 vCPU-minutes."]}}